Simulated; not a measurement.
{"formula": "FrBaPSe4", "space_group": "P2_1/m", "property": "relaxed structure and formation energy", "method": {"name": "r²SCAN+rVV10", "program": "dft", "known_error": "On compounds with a large volume per atom in our tests, it missed measured formation enthalpies by 0.06 eV per atom and volumes by 1.7% on average."}, "notes": ["DFT took every step of the relaxation. No distortion of lower symmetry was looked for, except any that an order of spins or orbitals brings, so the crystal may be unstable against one.", "The values with spin–orbit coupling rest on a further run, with no atom moved. All the others leave it out.", "The hull is built from a list of measured and predicted phases of these elements, in the same method. Most of those were relaxed by a learned potential and then loosely by DFT, which in a few left the potential's cell as it was.", "A label such as Se1 counts that element's sites, in the structure's order.", "Our list of phases has no other structure of this formula, so none was compared.", "Nearly all the compounds of Fr from which the hull is built are copies of like elements' compounds, so a missing competing phase is likelier than usual.", "Francium has no stable isotope, so this crystal is radioactive.", "The gap in r²SCAN+rVV10 is typically 20 to 30% too narrow, by our tests."], "values": {"formation_energy_eV_per_atom": -1.245, "energy_above_hull_meV_per_atom": 0, "band_gap_eV": 1.66, "gap_is_direct": false, "least_direct_gap_eV": 1.68, "density_g_per_cm3": 5.05, "volume_Å3_per_atom": 33.22, "magnetic_order": "none", "formation_energy_with_spin_orbit_eV_per_atom": -1.245, "band_gap_with_spin_orbit_eV": 1.65, "least_direct_gap_with_spin_orbit_eV": 1.68, "dimensions_of_bonding": 3, "is_polar": false, "nearest_neighbours_Å": {"P–Se": 2.18, "Ba–Se": 3.25, "Fr–Se": 3.69}, "neighbours": {"Fr": "10 Se at 3.69 to 4.34 Å [1 more Se at 4.55 Å]", "Ba": "9 Se at 3.25 to 3.67 Å", "P": "4 Se (1 at 2.18, 2 at 2.20 and 1 at 2.24 Å)", "Se1": "1 P at 2.24 Å, 4 Ba (1 at 3.32, 1 at 3.51 and 2 at 3.67 Å) and 1 Fr at 3.79 Å", "Se2": "1 P at 2.18 Å, 1 Ba at 3.25 Å and 3 Fr (2 at 3.69 and 1 at 3.98 Å)", "Se3": "1 P at 2.20 Å, 2 Ba at 3.36 and 3.44 Å and 3 Fr (1 at 3.77, 1 at 3.85 and 1 at 4.34 Å)"}, "shortest_distances_of_other_pairs_Å": {"Ba–P": 3.6, "Fr–P": 4.14}, "lowest_mixture_of_other_formulas": [{"formula": "Ba2P2Se6", "space_group": "P2_1/c", "share_of_atoms": 0.476, "formation_energy_eV_per_atom": -1.215, "structure_is_from": "the Materials Project"}, {"formula": "Fr3PSe4", "space_group": "Pnma", "share_of_atoms": 0.381, "formation_energy_eV_per_atom": -1.05, "structure_is_by_analogy": true}, {"formula": "BaSe3", "space_group": "P-42_1m", "share_of_atoms": 0.095, "formation_energy_eV_per_atom": -1.266, "structure_is_from": "the Materials Project"}, {"formula": "BaSe", "space_group": "Fm-3m", "share_of_atoms": 0.048, "formation_energy_eV_per_atom": -2.395, "structure_is_from": "the Materials Project"}], "energy_above_that_mixture_meV_per_atom": -31}, "structure": {"cell": {"a": 6.741, "b": 7.185, "c": 10.286, "beta": 111.03}, "sites": [["Fr", "2e", 0.1727, 0.25, 0.4079], ["Ba", "2e", 0.2813, 0.25, 0.9685], ["P", "2e", 0.6578, 0.25, 0.7933], ["Se", "2e", 0.8269, 0.25, 0.0247], ["Se", "2e", 0.8745, 0.25, 0.6787], ["Se", "4f", 0.456, -0.0005, 0.7457]], "relaxed_in": "r²SCAN+rVV10", "before_relaxation": {"source": "a guess, made by putting other elements into another crystal's structure, with its cell estimated from like compounds, by learned potentials and a fit to DFT's volumes", "space_group": "P2_1/m", "cell": {"a": 7.135, "b": 7.204, "c": 10.242, "beta": 107.21}, "sites": [["Fr", "2e", 0.2247, 0.25, 0.4353], ["Ba", "2e", 0.27, 0.25, 0.9591], ["P", "2e", 0.6821, 0.25, 0.8037], ["Se", "2e", 0.837, 0.25, 0.0291], ["Se", "2e", 0.8858, 0.25, 0.6772], ["Se", "4f", 0.4887, 0.0009, 0.7608]]}}, "notes_on_the_results": {"notes": ["Through its 9 Se, Ba shares faces with 2 Ba and 1 P, edges with 2 Ba and 3 P, and corners with 4 Ba. Through its 4 Se, P shares a face with 1 Ba, and edges with 3 Ba. That count leaves out Fr.", "The formation energy is relative to bcc Fr (a calculated form, as the solid has never been made), bcc Ba, black P (measured enthalpies usually start from red P or else from white P, which lies higher) and trigonal Se.", "No moments survive from a start with parallel spins.", "The band gap is indirect, from the zone-boundary point k = (0.5, 0, −0.5) to the zone-boundary point k = (0.5, 0, 0). The least direct gap lies at the zone-boundary point k = (0.5, 0, 0). Here k is in the reciprocal axes of the conventional cell."]}, "run_times": {"relaxation_and_ground_state": ["The learned potential PET-MAD, first guess at the structure, which DFT may not use (14 atoms): 13 s on 4 vCPUs (AMD EPYC).", "r²SCAN+rVV10 single point, 2 runs (14 atoms): 40 s (12 k-points) and 2.7 min (24 k-points, spin-polarised) on 4 vCPUs (Intel Xeon).", "r²SCAN+rVV10 single point, 3 runs (14 atoms): from 17 s (24 k-points, spin-polarised) to 30 s (90 k-points) on 16 vCPUs, summing to 64 s.", "r²SCAN+rVV10 relaxation, 4 runs (14 atoms): from 11 s (12 k-points, 2 steps) to 2.8 min (24 k-points, 10 steps) on 16 vCPUs, summing to 5.5 min.", "r²SCAN+rVV10 single point with band energies, 2 runs (14 atoms, 24 k-points): 9 s (bands at 20 k-points) and 21 s (bands at 77 k-points) on 16 vCPUs (AMD EPYC).", "r²SCAN+rVV10 single point with band energies (14 atoms, 24 k-points, bands at 10 k-points): 56 s on 4 vCPUs (Intel Xeon).", "r²SCAN+rVV10+SOC single point with band energies (14 atoms, 12 k-points, bands at 13 k-points): 1.8 min on 16 vCPUs (Intel Xeon).", "Together these used 2.6 vCPU-hours."]}}